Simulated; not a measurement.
{"reaction": "[Ga(H₂O)₆]³⁺ + C₂H₂N₃⁻ ⇌ [Ga(C₂H₃N₃)(OH)(H₂O)₄]²⁺ + H₂O", "what": "Binding of C₂H₂N₃⁻, to give Ga(III) with 1 × 1,2,4-triazole, at a net charge of +2", "ligand": {"name": "1,2,4-triazole", "as_a_neutral_molecule": "C₂H₃N₃", "SMILES_without_its_movable_protons,_and_with_its_donors_numbered": "c1[n:3]c[n-:1][n:2]1"}, "about": "An equilibrium in water at 25 °C and infinite dilution, of the sort that decides what wet etches, cleans and polishes dissolve and keep in solution. A complex here has one central atom, and is given in its lowest form found, with whatever number of bound waters that has. Ions and ligands are crossed to fill series, so many of these species would really precipitate, polymerise or react further, or form too slowly to be seen, and none of that is considered.", "series": ["Binding of C₂H₂N₃⁻, to give M(III) with 1 × 1,2,4-triazole, at a net charge of +2", "Binding of L, with a charge of −1, to give Ga(III) with 1 × L, at a net charge of +2", "Binding of C₂H₂N₃⁻, to give Ga(III) with n × 1,2,4-triazole, at a net charge of +3 − n"], "method": {"solvent": "There are two models of the water, both inside a continuum. The fuller one gives each solute 12 explicit outer waters, beyond any that are bound to its centre. The other has no outer waters. The continuum has no hydrogen bonds, and hydrates small or highly charged ions too weakly, so without outer waters a reaction that neutralises charge is often too favourable by many powers of ten.", "structures": "The learned potential OrbMol-v2, with a cheap continuum and corrections from DFT, searched the number of bound waters, the donors, the protons' places, the shape and the conformation. The lowest forms were then relaxed in B3LYP-D4 by PySCF, in C-PCM water with SMD's radii, with def2-SVP on H to F, def2-TZVP on heavier atoms (less the main groups' f functions), and diffuse functions on N, chalcogens and halogens. They were ranked by their free energy in ωB97M-V, the main method, less 8 kJ/mol for each bound water, which is our estimate of its gain from outer waters. The lowest was given outer waters, as were any close second and any likely form with one or two more bound waters, which may last only among outer ones. The lowest of those was then taken, by that method and the potential's vibrations, or by DFT's own where those were in doubt. It's used in every method. The model with no outer waters uses the form from which that cluster was begun, which needn't be its own lowest. Except under its clusters, a species is described below as it is with no outer waters.", "outer_waters": "The learned potential searched about 250 arrangements of the outer waters on that form, and B3LYP-D4 relaxed the whole of the likeliest cluster in which the solute keeps its protons and ligands. Its vibrations are from one-sided differences of DFT's forces, less the potential's estimate of their anharmonic error. A solute X has the chemical potential of X(H₂O)₁₂, less that of (H₂O)₁₂ at a twelfth of the liquid's concentration. One minimum so stands for the liquid's many arrangements. Bound waters may come off as it relaxes, which leaves more than 12 outer ones, and those further ones are subtracted at water's own chemical potential. The solute's conformation isn't searched again among the waters, so it may keep an inner hydrogen bond that they would really open. A free ligand, or an ion with only water's ligands, usually has the mean of two or three independent searches. Any CCSD(T) value with outer waters is ωB97M-V's, plus what CCSD(T) changes in the reaction without them, in which each proton is for this counted as H₃O⁺ less H₂O. There is none if a species has another form among the waters.", "free_energies": "All methods share the terms for nuclear motion: a rigid rotor with B3LYP-D4's unscaled harmonic vibrations, from differences of its forces, with Grimme's free-rotor entropy for modes under about 100 cm⁻¹. Small imaginary wavenumbers, which waters' nearly free turns often give, count as real. The terms include the spin's multiplicity and the symmetry number, which for a complex and its clusters is that of its donors on the nearest ideal polyhedron, halved if it's chiral and its ligand isn't. A linear complex has the whole molecule's, if that is larger. Other forms, conformers and orbital degeneracy aren't counted. Solutes are at 1 mol/L, and water is the pure liquid.", "energies": "Final energies are single points by PySCF, in the def2-TZVPD basis with density fitting, in SMD's continuum of water at 25 °C, with SMD18's radii for Br and I and at least 2 Å for each metal. Elements past Kr have def2's scalar-relativistic core potentials, and there is no other relativity, no spin–orbit coupling and no counterpoise correction. The second continuum is C-PCM, with 1.2 times the van der Waals radii (1.32 Å for H, and at least 2.4 Å for metals) and no surface tensions. The values in a vacuum are on the same structures. There most ions with two or more negative charges don't bind their last electrons, which only the basis holds in. CCSD(T) is a composite estimate of its basis limit in a vacuum, with ωB97M-V's solvation energy added: Hartree–Fock in quadruple zeta, MP2's correlation extrapolated from triple and quadruple zeta (both by PySCF), and Psi4's DLPNO-CCSD(T) less its local MP2 in triple zeta, with its normal cut-offs, but for a tight one on pairs and looser ones on triples. The bases are jun-cc-pV(n+d)Z for H, B to F and Al to Cl, cc-pwCVnZ for the d block, and aug-cc-pwCVnZ less its highest diffuse shell for the heavier p block, with core potentials from Cu on. The d block's outer cores and the heavier p block's d shells are correlated, and other cores are frozen. On 14 small reactions of ours, the local approximation was 0.014 eV (0.6% of their mean size) from canonical CCSD(T) on average, and at most 0.04 eV (3%), and bound every complex a little too weakly.", "water": "With outer waters, a water molecule's chemical potential is the step from (H₂O)₁₂ to (H₂O)₁₃, by the means of about 16 searches of each. Without them, it's that of one molecule in the continuum, at 55.34 mol/L.", "properties": "Charges, spins and Wiberg's bond orders are of ωB97M-V's orbitals in SMD, in intrinsic atomic orbitals that are built on the free atoms' Hartree–Fock orbitals. The frontier levels are that calculation's too, where the lowest empty one is often a diffuse state, and the dipole is about the centre of mass.", "tests": "Of 464 species that were searched again with twice the starts, 13 came out over 14 kJ/mol lower with outer waters, which is 2.5 powers of ten in a constant, and 13 as much higher. The largest fall was 25 kJ/mol. Of 925 searches of outer waters on ions that had several, 1 ended over 25 kJ/mol above their middle one, or the lower of two. Such a stray is left out, but wouldn't be noticed in a complex with a ligand, which nearly always has only one. In 189 reactions with no outer waters, ωB97M-V/def2-QZVPPD was 2.9 kJ/mol from the main method on average (4.2% of their free energies' mean size). In 189 reactions with no outer waters, ωB97M-V by Psi4 was 0.9 kJ/mol from the main method on average (1.3% of their free energies' mean size).", "runs": "The runs below include those on rival forms, whose warnings needn't apply to the forms that are used."}, "results": [{"model": "with 12 outer waters", "equation": "[Ga(H₂O)₆]³⁺ + C₂H₂N₃⁻ ⇌ [Ga(C₂H₃N₃)(OH)(H₂O)₄]²⁺ + H₂O", "known_error": "Against 553 binding constants that were measured, or follow from measured constants, ωB97M-V's values with 12 outer waters were 2.5 powers of ten off on average (50% of their mean size), with a mean error of +1.8. The other methods' average misses were: PBE0-D3(BJ) 3.3, r²SCAN-D4 2.9, CCSD(T) 2.5 (on 131). Between like-charged cases that differ only in the ion or the ligand, the 2741 changes were off by 67% of their measured mean size, and 92% of the 1754 of a power of ten or more had the right sign. Within one oxidation state, the 2708 changes were off by 67% of their measured mean size, and 92% of the 1736 of a power of ten or more had the right sign. The check of ωB97M-V, whose marks were 2 powers of ten, 50% and 85%, was missed. For the 270 with a ligand that we class, like this one, as binding by one donor, the mean error was +0.3, with a standard deviation of 1.9. For the 51 with this case's charges, the mean error was +0.3, with a standard deviation of 2.1. For the 7 with this ion, the mean error was +3.3, with a standard deviation of 3.2. Too few have this ligand to give an error for those.", "scatter": "Independent searches of one solute's outer waters scatter by about 6 kJ/mol, which here is a standard deviation of about 1.3 in the value.", "log₁₀ K of binding": {"ωB97M-V": 8.5, "PBE0-D3(BJ)": 8.8, "r²SCAN-D4": 8.2, "CCSD(T)": 9.1}, "agreement": "The 4 methods agree in sign, and span 0.9, or 11% of ωB97M-V's value. They share the structures and the model of the water, whose errors aren't in that spread."}, {"model": "with no outer waters", "equation": "[Ga(H₂O)₆]³⁺ + C₂H₂N₃⁻ ⇌ [Ga(C₂H₃N₃)(OH)(H₂O)₄]²⁺ + H₂O", "known_error": "Against 553 binding constants that were measured, or follow from measured constants, ωB97M-V's values with no outer waters were 9.3 powers of ten off on average (185% of their mean size), with a mean error of +9.3. The other methods' average misses were: PBE0-D3(BJ) 10.0, r²SCAN-D4 10.1, LC-ωPBE-D3(BJ) 10.4, CCSD(T) 9.1 (on 188). Between like-charged cases that differ only in the ion or the ligand, the 2741 changes were off by 121% of their measured mean size, and 93% of the 1754 of a power of ten or more had the right sign. Within one oxidation state, the 2708 changes were off by 120% of their measured mean size, and 93% of the 1736 of a power of ten or more had the right sign. The check of ωB97M-V, whose marks were 2 powers of ten, 50% and 85%, was missed. For the 270 with a ligand that we class, like this one, as binding by one donor, the mean error was +6.9, with a standard deviation of 5.1. For the 51 with this case's charges, the mean error was +10.5, with a standard deviation of 5.4. For the 7 with this ion, the mean error was +16.2, with a standard deviation of 8.6. Too few have this ligand to give an error for those.", "log₁₀ K of binding": {"ωB97M-V": 19.6, "PBE0-D3(BJ)": 20.6, "r²SCAN-D4": 20.0, "LC-ωPBE-D3(BJ)": 21.5, "CCSD(T)": 20.1}, "agreement": "The 5 methods agree in sign, and span 1.9, or 10% of ωB97M-V's value. They share the structures and the model of the water, whose errors aren't in that spread.", "in_another_continuum": {"ωB97M-V in C-PCM": 29.3}}], "free_energy's_parts_kJ_per_mol": {"ωB97M-V energy in a vacuum": -1494.4, "ωB97M-V SMD solvation": 1368.9, "B3LYP-D4 nuclear motion, with spin and symmetry": 13.7, "total with no outer waters": -111.9, "ωB97M-V change to the model with outer waters": 63.1, "total with 12 outer waters": -48.8}, "species": [{"species": "[Ga(H₂O)₆]³⁺", "spin": "singlet", "coordination_number": 6, "shape": "octahedral", "bonds_to_the_centre": [{"donor": "H₂O", "B3LYP-D4_lengths_Å": [1.991, 1.992, 1.993, 1.997, 1.997, 1.997], "ωB97M-V_bond_orders": [0.4, 0.4, 0.4, 0.41, 0.41, 0.41]}], "ωB97M-V_charges_e": {"Ga": 1.45, "H₂O, on average": 0.26}, "most_positive_proton": {"on": "O", "ωB97M-V_charge_e": 0.459, "B3LYP-D4_bond_length_Å": 0.974}, "ωB97M-V_levels_eV": {"highest filled": -13.334, "lowest empty": 0.024}, "ωB97M-V_dipole_D": 5.44, "ωB97M-V_SMD_solvation_energy_kJ_per_mol": -2002.0, "CCSD_T1_diagnostic": 0.0099, "B3LYP-D4_zero_point_energy_kJ_per_mol": 399.4, "symmetry_number": 24, "searched": {"relaxations by the learned potential": 264, "constitutions ranked by DFT": 7, "forms that DFT began to relax": 4}, "its_clusters_with_outer_waters": [{"hydrogen_bonds_given_to_the_outer_waters": 12, "hydrogen_bonds_taken_from_them": 1, "ωB97M-V_charge_on_them_e": 1.03, "B3LYP-D4_bonds_to_the_centre_Å": {"H₂O": [1.981, 1.985, 1.989, 1.994, 2.031, 2.034]}, "ωB97M-V_chemical_potential_less_that_with_no_outer_waters_kJ_per_mol": -91.6}, {"hydrogen_bonds_given_to_the_outer_waters": 12, "hydrogen_bonds_taken_from_them": 2, "ωB97M-V_charge_on_them_e": 1.04, "B3LYP-D4_bonds_to_the_centre_Å": {"H₂O": [1.981, 1.982, 1.991, 1.997, 2.013, 2.026]}, "ωB97M-V_chemical_potential_less_that_with_no_outer_waters_kJ_per_mol": -92.7}, {"hydrogen_bonds_given_to_the_outer_waters": 12, "hydrogen_bonds_taken_from_them": 1, "ωB97M-V_charge_on_them_e": 1.04, "B3LYP-D4_bonds_to_the_centre_Å": {"H₂O": [1.988, 1.988, 1.991, 1.993, 2.008, 2.031]}, "ωB97M-V_chemical_potential_less_that_with_no_outer_waters_kJ_per_mol": -103.5}]}, {"species": "C₂H₂N₃⁻", "spin": "singlet", "ωB97M-V_most_negative_donor's_charge_e": -0.59, "ωB97M-V_levels_eV": {"highest filled": -8.718, "lowest empty": 1.542}, "ωB97M-V_dipole_D": 2.23, "ωB97M-V_SMD_solvation_energy_kJ_per_mol": -270.0, "CCSD_T1_diagnostic": 0.0133, "B3LYP-D4_zero_point_energy_kJ_per_mol": 122.0, "symmetry_number": 2, "searched": {"relaxations by the learned potential": 132, "constitutions ranked by DFT": 1, "forms that DFT began to relax": 1}, "its_clusters_with_outer_waters": [{"hydrogen_bonds_given_to_the_outer_waters": 0, "hydrogen_bonds_taken_from_them": 5, "ωB97M-V_charge_on_them_e": -0.41, "ωB97M-V_chemical_potential_less_that_with_no_outer_waters_kJ_per_mol": -3.3}, {"hydrogen_bonds_given_to_the_outer_waters": 0, "hydrogen_bonds_taken_from_them": 5, "ωB97M-V_charge_on_them_e": -0.39, "ωB97M-V_chemical_potential_less_that_with_no_outer_waters_kJ_per_mol": -5.6}, {"hydrogen_bonds_given_to_the_outer_waters": 0, "hydrogen_bonds_taken_from_them": 5, "ωB97M-V_charge_on_them_e": -0.4, "ωB97M-V_chemical_potential_less_that_with_no_outer_waters_kJ_per_mol": -9.1}]}, {"species": "[Ga(C₂H₃N₃)(OH)(H₂O)₄]²⁺", "spin": "singlet", "coordination_number": 6, "shape": "octahedral", "opposite_each_other": ["H₂O and H₂O", "H₂O and OH", "H₂O and ring N (like atom 1) of C₂H₃N₃"], "bonds_to_the_centre": [{"donor": "ring N (like atom 1) of C₂H₃N₃", "B3LYP-D4_lengths_Å": [2.038], "ωB97M-V_bond_orders": [0.44]}, {"donor": "OH", "B3LYP-D4_lengths_Å": [1.852], "ωB97M-V_bond_orders": [0.68]}, {"donor": "H₂O", "B3LYP-D4_lengths_Å": [2.051, 2.059, 2.072, 2.077], "ωB97M-V_bond_orders": [0.36, 0.35, 0.35, 0.35]}], "ωB97M-V_charges_e": {"Ga": 1.33, "C₂H₃N₃": 0.37, "OH": -0.55, "H₂O, on average": 0.21}, "the_ligands'_movable_protons_are_on": {"ring N (like atom 3)": 1}, "most_positive_proton": {"on": "O", "ωB97M-V_charge_e": 0.448, "B3LYP-D4_bond_length_Å": 0.973}, "ωB97M-V_levels_eV": {"highest filled": -10.88, "lowest empty": 0.296}, "ωB97M-V_dipole_D": 4.91, "ωB97M-V_SMD_solvation_energy_kJ_per_mol": -872.3, "CCSD_T1_diagnostic": 0.0125, "B3LYP-D4_zero_point_energy_kJ_per_mol": 463.5, "symmetry_number": 1, "searched": {"relaxations by the learned potential": 528, "constitutions ranked by DFT": 50, "forms that DFT began to relax": 11}, "other_forms": [{"form": "[Ga(C₂H₃N₃)(OH)(H₂O)₃]²⁺", "spin": "singlet", "shape": "trigonal bipyramidal", "donors": {"ring N (like atom 1) of C₂H₃N₃": 1, "H₂O": 3, "OH": 1}, "the_ligands'_movable_protons_are_on": {"ring N (like atom 3)": 1}, "free_energy_above_it_with_no_outer_waters_kJ_per_mol": {"ωB97M-V": 18.0, "PBE0-D3(BJ)": 13.9, "r²SCAN-D4": 21.9, "LC-ωPBE-D3(BJ)": 12.2}}], "B3LYP-D4_harmonic_wavenumbers_cm⁻¹": "46 60 106 115 126 143 150 161 172 190 194 196 205 222 231 247 260 300 334 356 365 405 468 482 510 591 631 648 684 700 703 708 713 823 861 892 917 982 999 1084 1125 1170 1232 1354 1448 1546 1569 1577 1582 1583 1592 3290 3300 3422 3569 3720 3724 3727 3773 3794 3798 3803 3817", "B3LYP-D4_atoms_Å": "Ga 0.000 0.000 0.000; C 1.301 2.454 -3.005; N 2.277 2.777 -2.111; C 2.034 2.062 -0.996; N 0.955 1.335 -1.208; N 0.489 1.577 -2.471; H 1.226 2.872 -4.007; H 2.629 2.085 -0.086; O 1.263 0.096 1.351; O -1.396 -0.042 -1.502; O -1.239 -1.419 0.874; O -1.227 1.461 0.775; O 0.907 -1.585 -0.978; H 3.045 3.436 -2.254; H 1.007 -0.437 2.117; H -1.021 0.459 -2.268; H -1.655 -0.921 -1.827; H -0.769 -2.189 1.238; H -1.799 -1.081 1.595; H -1.137 1.597 1.734; H -2.180 1.381 0.593; H 0.326 -2.263 -1.364; H 1.554 -2.060 -0.428", "its_clusters_with_outer_waters": [{"hydrogen_bonds_given_to_the_outer_waters": 9, "hydrogen_bonds_taken_from_them": 3, "ωB97M-V_charge_on_them_e": 0.55, "B3LYP-D4_bonds_to_the_centre_Å": {"ring N (like atom 1) of C₂H₃N₃": [2.057], "OH": [1.875], "H₂O": [2.012, 2.038, 2.07, 2.1]}, "ωB97M-V_chemical_potential_less_that_with_no_outer_waters_kJ_per_mol": -47.8}], "the_first_cluster's_B3LYP-D4_atoms_Å": "Ga 0.000 0.000 0.000; C 1.495 2.917 -2.491; N 2.533 2.921 -1.613; C 2.232 2.006 -0.673; N 1.062 1.472 -0.968; N 0.591 2.044 -2.116; H 1.437 3.554 -3.371; H 2.853 1.751 0.182; O 1.238 -0.066 1.407; O -1.307 0.211 -1.631; O -1.251 -1.486 0.525; O -1.169 1.398 0.914; O 0.990 -1.420 -1.135; H 3.395 3.516 -1.659; H 0.876 -0.462 2.221; H -0.936 0.956 -2.162; H -1.284 -0.584 -2.229; H -0.831 -2.224 1.043; H -2.103 -1.239 0.991; H -1.318 1.174 1.873; H -2.080 1.460 0.518; H 0.401 -1.839 -1.812; H 1.425 -2.153 -0.615; O 2.759 -0.395 -3.093; H 2.250 -0.737 -2.327; H 3.548 -0.954 -3.141; O -3.480 -0.760 1.764; H -3.061 -0.297 2.523; H -4.076 -1.455 2.133; O 4.780 4.513 -1.816; H 5.619 4.031 -1.741; H 4.836 5.210 -1.143; O 3.634 -1.102 1.164; H 4.045 -1.087 2.041; H 2.739 -0.651 1.276; O 2.245 -3.230 0.375; H 2.912 -2.573 0.722; H 2.744 -3.949 -0.040; O -3.630 1.166 -0.204; H -3.159 0.739 -0.943; H -3.782 0.436 0.441; O 0.156 -1.374 3.744; H 0.672 -1.570 4.540; H 0.101 -2.214 3.230; O 0.020 -3.394 1.916; H 0.863 -3.482 1.405; H -0.349 -4.286 2.001; O 0.893 -1.010 -5.017; H 1.615 -0.740 -4.395; H 0.583 -0.185 -5.420; O -1.713 0.565 3.411; H -1.782 1.162 4.172; H -1.044 -0.124 3.651; O -0.752 -1.944 -3.106; H -0.233 -1.660 -3.907; H -1.283 -2.714 -3.357; O -5.169 -2.688 2.753; H -4.725 -3.536 2.913; H -5.879 -2.901 2.126"}], "run_times": ["a search by a learned potential (OrbMol-v2, with a cheap continuum), with single points by B3LYP-D4 in C-PCM water in PySCF, 4 runs (3 to 23 atoms): 18 to 604 s each on 8 vCPUs (AMD EPYC).", "relaxation of the likeliest forms by B3LYP-D4 in C-PCM water, in PySCF, 3 runs (19 to 23 atoms): 199 to 829 s each on 8 vCPUs (AMD EPYC).", "a search by a learned potential (OrbMol-v2, with a cheap continuum), with single points and forces by B3LYP-D4 in C-PCM water in PySCF, 3 runs (22 to 23 atoms): 124 to 748 s each on 8 vCPUs (AMD EPYC, Intel Xeon).", "relaxation of the likeliest forms by B3LYP-D4 in C-PCM water, in PySCF, 2 runs (3 to 7 atoms): 17 to 32 s each on 4 vCPUs (AMD EPYC).", "vibrations by B3LYP-D4 in C-PCM water, in PySCF, 2 runs (3 to 7 atoms): 5 to 80 s each on 4 vCPUs (AMD EPYC).", "def2-TZVPD single points in PySCF, in four functionals in SMD water, and in ωB97M-V also in C-PCM and a vacuum, 10 runs (3 to 23 atoms): 11 to 928 s each on 4 vCPUs (AMD EPYC, Intel Xeon).", "vibrations by B3LYP-D4 in C-PCM water, in PySCF, 3 runs (19 to 23 atoms): 291 to 657 s each on 16 vCPUs (AMD EPYC, Intel Xeon).", "a search of outer waters by a learned potential (OrbMol-v2, with a cheap continuum), 7 runs (43 to 59 atoms): 676 to 1,212 s each on 32 vCPUs (AMD EPYC, Intel Xeon).", "relaxation with outer waters by B3LYP-D4 in C-PCM water, in PySCF, 7 runs (43 to 59 atoms): 467 to 1,029 s each on 16 vCPUs (AMD EPYC, Intel Xeon).", "vibrations with outer waters by B3LYP-D4 in C-PCM water, in PySCF, 12 runs (43 to 59 atoms): 1,155 to 2,632 s each on 32 vCPUs (AMD EPYC, Intel Xeon).", "def2-TZVPD single points in PySCF, in three functionals in SMD water, 6 runs (43 to 55 atoms): 516 to 1,044 s each on 16 vCPUs (AMD EPYC).", "def2-TZVPD single points in PySCF, in three functionals in SMD water (59 atoms): 837 s on 32 vCPUs (AMD EPYC)."]}